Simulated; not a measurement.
{"formula": "Rb3K2AuP2", "space_group": "R-3m", "property": "refractive index and optical absorption", "method": {"name": "r²SCAN+rVV10 by independent particles, moved to HSE06's gap, without excitons, local fields, phonons or spin–orbit coupling", "program": "dft", "known_error": "In our tests on 54 crystals with direct gaps over 1.2 eV, it missed the refractive index measured below the gap by 3% on average, while Abbe numbers were about a quarter too high, and absorption near the edge was often only half the measured."}, "notes": ["If p, d or f levels of Au form a band edge, spin–orbit coupling mixes them, which can brighten a weak or forbidden transition, though not one that parity forbids, and can shrink the spread between polarisations.", "The onsets share the error of HSE06's gap. In our tests on 150 semiconductors to which it gave 1 to 4 eV, HSE06 missed the measured gap by 0.3 eV on average, and was up to about 1 eV too narrow in ionic ones.", "The remaining notes are on the crystal's structure and ground state.", "The gap in r²SCAN+rVV10 is typically 20 to 30% too narrow, by our tests."], "caution": "Some of these results are doubtful; see the notes after them.", "values": {"refractive_index_at_long_wavelengths": 2.42, "electronic_permittivity": 5.88, "refractive_index_at_589_nm": 2.92, "refractive_index_at_589_nm_by_polarisation": {"across c": 2.59, "along c": 3.5}, "birefringence_at_long_wavelengths": 0.486, "birefringence_at_589_nm": 0.912, "abbe_number": null, "onset_of_direct_absorption_at_1_per_μm_eV": 2.27, "onset_above_band_gap_eV": 0.47, "onset_of_direct_absorption_at_10_per_μm_eV": 2.49, "direct_absorption_at_589_nm_per_μm": 0.044, "efficiency_of_an_ideal_solar_cell_0.5_μm_thick_by_direct_absorption_percent": 13.6}, "structure": {"cell": {"a": 5.712, "c": 26.522}, "sites": [["Rb", "3a", 0, 0, 0], ["Rb", "6c", 0, 0, 0.1339], ["K", "6c", 0, 0, 0.2842], ["Au", "3b", 0, 0, 0.5], ["P", "6c", 0, 0, 0.4093]], "relaxed_in": "r²SCAN+rVV10", "starting_structure": "a guess, made by putting other elements into a known structure and scaling its cell"}, "ground_state": {"method": "r²SCAN+rVV10", "program": "dft", "energy_above_hull_meV_per_atom": 0, "magnetic_order": "none"}, "notes_on_the_results": {"notes": ["Every transition is moved up by 0.29 eV, which makes the least direct gap 2.08 eV, as in HSE06. The band gap in HSE06 is 1.80 eV, and without phonons nothing is absorbed between the two.", "The transition across r²SCAN+rVV10's least direct gap, at Γ, is forbidden or nearly so: its Kane energy 2|p|²/m is under 0.01 eV. The first transition at that point whose mean Kane energy is 1 eV or more lies 0.60 eV higher.", "Some polarisation reaches 1 per μm at 2.22 eV, and at 2.38 eV all of them do, a spread of 0.16 eV. By axis, it is first reached at 2.22 eV across c and 2.38 eV along c.", "Up to 9 eV, the mean ε₂, smoothed by 0.1 eV, has 5 peaks, of which the lowest in energy and the most prominent are 7.9 at 2.8 eV, 8.4 at 3.4 eV, 7.7 at 4.4 eV and 5.4 at 5.5 eV.", "Light of 589 nm lies above the direct gap, so the index there is the real part of a complex one, which we haven't tested and which can change fast with the wavelength. The mean index rises by 0.9445 from 656 to 486 nm, for an Abbe number of 2.0, which doesn't count, since the crystal absorbs at or near those wavelengths.", "Sunlight (AM1.5G) offers 19.6 mA/cm² above the band gap of 1.80 eV, of which a film 500 nm thick on a mirror, with no reflection at its front, absorbs 9.9 by direct transitions. With only the radiative loss of a perfect absorber with that gap, a film's efficiency would be 13.6%.", "Spin–orbit coupling, which is left out, narrows the band gap by 0.06 eV, but hardly changes the least direct one."]}, "run_times": {"this_property": ["HSE06 single point with band energies (8 atoms, 32 k-points, bands at 3 k-points): 12 s on 16 vCPUs (Intel Xeon).", "r²SCAN+rVV10 single point with independent-particle optics (8 atoms, 108 k-points, 81 bands, k·p interpolation between the k-points): 29 s on 4 vCPUs (Intel Xeon).", "r²SCAN+rVV10 single point with independent-particle optics (8 atoms, 108 k-points, 1 k-point for the optics, 16 empty bands): 19 s on 4 vCPUs (Intel Xeon).", "Together these used 6.4 vCPU-minutes."]}}